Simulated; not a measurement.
{"formula": "MnPt3", "space_group": "I4/mmm", "property": "altermagnetism and spin splitting", "method": {"name": "r²SCAN", "program": "dft", "known_error": "Its classing of a given order agreed with a second analysis for all 137 antiferromagnets in our tests, so it is as sure as the calculated order and structure."}, "notes": ["The values leave out spin–orbit coupling.", "The remaining notes are on the crystal's structure and ground state.", "r²SCAN can give a metal moments that are too large, or that the real one lacks, and can choose the wrong order."], "structure": {"cell": {"a": 3.916, "c": 15.664}, "sites": [["Mn", "4e", 0, 0, 0.1251], ["Pt", "4c", 0, 0.5, 0], ["Pt", "4d", 0, 0.5, 0.25], ["Pt", "4e", 0, 0, 0.3758]], "relaxed_in": "r²SCAN", "starting_structure": "a calculated one from the Alexandria database"}, "values": {"is_altermagnet": false, "largest_spin_moment_within_a_sphere_μB": 4.08}, "measured": ["Measured on MnPt3 (Cu3Au type, Pm-3m): ordered moment 3.6 μB (for Mn, 77 K, neutron diffraction and magnetization).", "Measured on MnPt3 (phase not stated): ordered moment 3.6 μB (for Mn, 77 K, atomically ordered).", "Measured on MnPt3 (Cu3Au type, Pm-3m): ordered moment 3.64 μB (for Mn, ordered state)."], "ground_state": {"method": "r²SCAN", "program": "dft", "energy_above_hull_meV_per_atom": 22, "magnetic_order": "antiferromagnetic"}, "notes_on_the_results": {"notes": ["In the calculated order, spins are parallel out to 3.92 Å, and opposed in all of the Mn–Mn pairs at 4.79 Å and in none at 5.54 Å. The real crystal's pattern can be another.", "It isn't an altermagnet, since a translation takes one spin's atoms to the other's, which makes the two spins' bands the same at every k-point. None of the orders that were searched is one.", "The remaining notes are on the crystal's structure and ground state.", "The crystal lies 22 meV per atom above another structure of this formula, a measured one (COD 1523341) in space group Pm-3m."]}}